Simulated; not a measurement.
{"formula": "Eu11Cd6Sb12", "space_group": "C2/m", "property": "orbital make-up of the electronic states", "method": {"name": "r²SCAN+rVV10, with Löwdin's projections of the states", "program": "our DFT code", "known_error": "In our tests on 61 crystals, our DFT code and VASP agreed within 0.05 eV on a centre and 1 point on a share nine times in ten, but another choice of orbitals often changes a share by 10 to 60% of itself, and typically moves a centre by 0.1 eV, or by 0.3 for an early metal's d and 0.7 for a metal's p."}, "notes": ["Our DFT code projects the states on free atoms' orbitals, made orthogonal by Löwdin's method, and our own script averages over energy, so counts and shares are approximate.", "A shell's centre is the mean energy of the middle 80% of its filled states, over all its element's atoms, and its marks are the means around their 10% and 90% points. Its count includes its share of the bonds, so a formally empty shell has one too.", "In our tests against measurement (in arXiv:1505.05245 and arXiv:2007.11150), r²SCAN put the d states of Zn and Cd 1.6 to 3.2 eV too high.", "Energies are from the Fermi level, and states are counted down to −12 eV, or −17 for Eu 5d, Cd 4d, Sb 5s and Sb 5p. A shell may have gaps between its marks, so its centre is a mean and needn't be a level. Weight in a distant band can pull a mark far out, and the centre too.", "Densities of states are of both spins, and are converged to about 5%, except beside narrow peaks and in dips. Those at the Fermi level are averaged over about 0.1 eV, so beside a steep edge they take in its tail.", "The rest of the states lies in shells that aren't named, such as most elements' outer s, or in no orbital, as between the atoms. Most metals' empty p shells aren't projected on, so their neighbours' counts and shares take in part of that weight.", "The d shell of Eu is wide enough to take in part of the neighbours' states, so its weight in the filled states and at the Fermi level can be too high.", "These states are calculated without spin–orbit coupling, which would split Eu 4f and Sb 5p.", "The remaining notes are on the crystal's structure and ground state.", "r²SCAN can make the volume of a compound of divalent Eu 5% too small."], "caution": "The crystal's structure or ground state is in some doubt; see the notes after the results.", "values": {"filled_shells": {"Eu 5d": {"electrons_per_atom": 1.6, "centre_eV": null, "lower_mark_eV": null, "upper_mark_eV": -1.1}, "Eu 4f": {"electrons_per_atom": 6.9, "centre_eV": -0.37, "lower_mark_eV": -0.5, "upper_mark_eV": -0.2}, "Cd 4d": {"electrons_per_atom": 9.9, "centre_eV": -9.69, "lower_mark_eV": -10.3, "upper_mark_eV": -9.0}, "Sb 5s": {"electrons_per_atom": 1.5, "centre_eV": -9.53, "lower_mark_eV": -10.8, "upper_mark_eV": -7.0}, "Sb 5p": {"electrons_per_atom": 3.9, "centre_eV": -2.59, "lower_mark_eV": -4.7, "upper_mark_eV": -1.4}}, "states_at_the_fermi_level_per_eV_per_atom": 0.16, "mean_states_per_eV_per_atom_in_ranges_from_the_fermi_level": {"−1.5 to 0 eV": 1.92, "−0.3 to 0 eV": 2.42, "0 to 0.3 eV": 0.18, "0 to 1.5 eV": 0.43}, "shares_at_the_fermi_level_percent": {"Eu 4f": 62, "Eu 5d": 18, "Sb 5p": 15, "Sb 5s": 1, "the rest": 4}, "states_at_the_fermi_level_per_eV_per_atom_of_its_element": {"Eu 5d": 0.074, "Eu 4f": 0.26, "Cd 4d": 0.002, "Sb 5s": 0.004, "Sb 5p": 0.058}}, "structure": {"cell": {"a": 32.316, "b": 4.707, "c": 12.264, "beta": 110.3}, "sites": [["Eu", "2a", 0, 0, 0], ["Eu", "4i", 0.0195, 0, 0.6773], ["Eu", "4i", 0.1139, 0, 0.5073], ["Eu", "4i", 0.1252, 0, 0.0127], ["Eu", "4i", 0.1998, 0, 0.3417], ["Eu", "4i", 0.2757, 0, 0.1324], ["Cd", "4i", 0.2213, 0, 0.6629], ["Cd", "4i", 0.3976, 0, 0.2522], ["Cd", "4i", 0.4523, 0, 0.7491], ["Sb", "4i", 0.0906, 0, 0.2317], ["Sb", "4i", 0.1533, 0, 0.7878], ["Sb", "4i", 0.2982, 0, 0.8684], ["Sb", "4i", 0.3094, 0, 0.4766], ["Sb", "4i", 0.453, 0, 0.1125], ["Sb", "4i", 0.4551, 0, 0.4997]], "relaxed_in": "r²SCAN+rVV10", "starting_structure": "a calculated one from the Open Quantum Materials Database"}, "ground_state": {"method": "r²SCAN+rVV10", "program": "our DFT code", "energy_above_hull_meV_per_atom": 0, "magnetic_order": "ferromagnetic", "kind_of_order_is_decided_in_this_method": false}, "notes_on_the_results": {"notes": ["Part of Eu 5d lies far down, among the s bands, which pull its lower mark down to −9.4 eV, and can pull its centre too, which comes out at −3.43 eV, so neither is given as a value.", "Within 1.5 eV of the Fermi level the density of states, per eV and atom and averaged over about 0.1 eV, is highest (8.24) at −0.35 eV. It stays above half of that from −0.53 to −0.23 eV. Within 1.5 eV of the Fermi level it is lowest (0.12) at −0.85 eV.", "The remaining notes are on the crystal's structure and ground state.", "The magnetic order is undecided, since the lowest states are too close to rank with confidence.", "r²SCAN puts europium's filled 4f states too high, which often closes a gap, and then makes its magnetic order unreliable. In that functional the crystal's electrons nearly fill whole bands, so the real one may well be a semiconductor.", "Spin–orbit coupling takes the ground state's density of states at the Fermi level from 0.16 to 0.49 per eV per atom.", "r²SCAN+rVV10 can choose the wrong magnetic order in a metal."]}, "run_times": {"this_property": ["Our DFT code, r²SCAN+rVV10 single point with density of states (29 atoms, 192 k-points, 1,176-point k-mesh for the density of states, spin-polarised): 37 min on 16 vCPUs (AMD EPYC)."]}}